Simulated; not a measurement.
{"formula": "MnFe4", "space_group": "I4/m", "property": "plasma frequency and Fermi velocity", "method": {"name": "r²SCAN", "program": "The DFT code and BoltzTraP2 26.3.1", "known_error": "In our tests on 28 metals, its plasma frequencies missed the measured ones by 13% in the median and were mostly too high, most of all in the magnets Fe and FeSn, at 1.7 and 2.6 times the measured."}, "notes": ["BoltzTraP2 interpolated the bands from 527 irreducible k-points. The sums over the Fermi surface are at 300 K, without spin–orbit coupling. The plasma frequency is Drude's, unscreened. All electrons are taken to have one mean free path λ, which isn't calculated. Correlations that make electrons heavier are left out.", "These are the figures of the magnetic order that is given, and can change much with that order.", "The remaining notes are on the crystal's structure and ground state.", "r²SCAN puts the magnetic metals Cr, Fe and Co too low in energy beside many of their compounds, so one that has been made can seem unstable, most of all where that element is among its competing phases.", "r²SCAN can give a metal moments that are too large, or that the real one lacks, and can choose the wrong order."], "caution": "The crystal's structure or ground state is in some doubt; see the notes after the results.", "structure": {"cell": {"a": 6.538, "c": 2.895}, "sites": [["Mn", "2a", 0, 0, 0], ["Fe", "8h", 0.1893, 0.3891, 0]], "relaxed_in": "r²SCAN", "starting_structure": "a calculated one from the Alexandria database"}, "values": {"plasma_frequency_eV": 5.63, "rms_fermi_velocity_1e5_m_per_s": 4.41, "resistivity_times_mean_free_path_1e-16_ohm_m2": 8.85, "lowest_plasma_frequency_eV": 5.36, "highest_plasma_frequency_eV": 6.12, "resistivity_times_mean_free_path_along_best_axis_1e-16_ohm_m2": 5.88, "resistivity_times_mean_free_path_along_worst_axis_1e-16_ohm_m2": 11.8, "spin_polarisation_of_current_percent": 56}, "ground_state": {"method": "r²SCAN", "program": "dft", "energy_above_hull_meV_per_atom": 84, "magnetic_order": "ferromagnetic"}, "notes_on_the_results": {"notes": ["The plasma frequency is 5.36 eV in the ab plane and 6.12 along c, with a root mean square of 5.63.", "The resistivity times λ is 11.8 × 10⁻¹⁶ Ω m² in the ab plane and 5.88 along c, with a harmonic mean of 8.85.", "The mean plasma frequency is 4.97 eV for the majority spin and 2.64 eV for the minority spin, which add in squares. In these sums the two spins have 0.14 and 0.63 states per eV and atom, with root-mean-square velocities of 9.01 and 2.30 × 10⁵ m/s. With one relaxation time, the current's spin polarisation is 56%, in favour of the majority spin.", "The remaining notes are on the crystal's structure and ground state.", "The crystal's relaxation moved far from the starting structure."]}, "run_times": {"this_property": ["r²SCAN single point with band energies, 3 runs (5 atoms, 1,536 k-points, spin-polarised): from 9 s (bands at 181 k-points) to 16 s (bands at 527 k-points) on 16 vCPUs (AMD EPYC), summing to 40 s.", "BoltzTraP2, band interpolation and Boltzmann transport, 2 runs (5 atoms, 12 bands): 26 s (181 irreducible k-points) and 32 s (527 irreducible k-points) on 4 vCPUs (AMD EPYC).", "Together these used 15 vCPU-minutes."]}}